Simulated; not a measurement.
{"series": "on α-cristobalite SiO₂(101) with 4.9 single silanols per nm²: first TiL₄ binds at O–H and loses L as HL; and in this step H₂O replaces the grafted group's L with OH, releasing HL", "what_changes": "the ligand L", "about": "These values are gathered from the members' own records, and the series may have further members that aren't given here. A pair of members is compared in the methods that have both. The methods disagree on it if two put it in opposite orders, each by more than any stated margin, and it's otherwise too close to tell if one is within that margin. Signs are counted likewise. A percentage is null where the mean size is within the margin. Agreement between methods doesn't show that they're right.", "quantities": [{"quantity": "the barrier from the lowest earlier minimum on the surface to the saddle, in eV", "methods_and_checks": [{"for": ["Br", "F", "I", "OEt", "OMe", "OtBu"], "about": "Plane-wave PAW DFT on slabs in VASP 6.6.1, with no zero-point terms. A learned potential proposed the structures, r²SCAN+rVV10 converged them, and any other method is a single point on those. This sort of step missed our check against measurements. Against 4 measured apparent activation energies, of silanes with silica's OH and of water with Al–CH₃, with zero-point terms added, r²SCAN+rVV10 was off by 0.27 eV on average (31% of their mean size), and too low in 2. On the same structures the error was 0.26 eV (30%) in HSE06-D3(BJ), 0.28 eV (33%) in rev-vdW-DF2, 0.48 eV (56%) in RPBE. Of 5 differences over 0.3 eV between those cases, r²SCAN+rVV10 had the right sign in 3, and was off by 0.45 eV (55%) on average. One reference was measured in supercritical CO₂, and one is our slope through two measured rates. No barrier of a metal precursor, or on a nitride, was checked. As a rough test of energies, one molecule's ligand exchanges in r²SCAN+rVV10 released this share of a whole cycle's measured heat, which includes the film's condensation: 72% for Al₂O₃. These checks, and any counts of repeated searches, are from calculations in our DFT code, another code. On our DFT code's structures for 81 cases, VASP's barriers and energies differed from that code's by a mean 0.016 eV in r²SCAN+rVV10 (1.4% of their mean size), by 0.009 eV or less in HSE06-D3(BJ) and RPBE (under 1%), and by 0.031 eV in rev-vdW-DF2 (3%). In the 38 quickest of 64 cases that were repeated whole, r²SCAN+rVV10's values differed by a median 0.013 eV (1%). But three of those searches ended with another path or site, and had values up to fourfold, or 1.5 eV, apart. RPBE has no dispersion term, so can put a state that dispersion binds, as it does a large adsorbed molecule, far too high. The methods' agreement is therefore also counted without it. A value “on a cluster” is a hybrid's on the slab, corrected to the named method on a cluster that is cut from it, and so isn't independent of that hybrid's."}, {"for": ["NEtMe"], "about": "Plane-wave PAW DFT on slabs in VASP 6.6.1, with no zero-point terms. A learned potential proposed the structures, r²SCAN+rVV10 converged them, and any other method is a single point on those. This sort of step missed our check against measurements. Against 4 measured apparent activation energies, of silanes with silica's OH and of water with Al–CH₃, with zero-point terms added, r²SCAN+rVV10 was off by 0.27 eV on average (31% of their mean size), and too low in 2. On the same structures the error was 0.26 eV (30%) in HSE06-D3(BJ), 0.28 eV (33%) in rev-vdW-DF2, 0.48 eV (56%) in RPBE. Of 5 differences over 0.3 eV between those cases, r²SCAN+rVV10 had the right sign in 3, and was off by 0.45 eV (55%) on average. One reference was measured in supercritical CO₂, and one is our slope through two measured rates. No barrier of a metal precursor, or on a nitride, was checked. As a rough test of energies, one molecule's ligand exchanges in r²SCAN+rVV10 released this share of a whole cycle's measured heat, which includes the film's condensation: 72% for Al₂O₃. These checks, and any counts of repeated searches, are from calculations in our DFT code, another code. On our DFT code's structures for 81 cases, VASP's barriers and energies differed from that code's by a mean 0.016 eV in r²SCAN+rVV10 (1.4% of their mean size), by 0.009 eV or less in HSE06-D3(BJ) and RPBE (under 1%), and by 0.031 eV in rev-vdW-DF2 (3%). In the 38 quickest of 64 cases that were repeated whole, r²SCAN+rVV10's values differed by a median 0.013 eV (1%). But three of those searches ended with another path or site, and had values up to fourfold, or 1.5 eV, apart. RPBE has no dispersion term, so can put a state that dispersion binds, as it does a large adsorbed molecule, far too high. The methods' agreement is therefore also counted without it."}], "members": [{"member": "Br", "r²SCAN+rVV10": 0.91, "CCSD(T) on a cluster": 1.14, "HSE06-D3(BJ)": 0.95, "rev-vdW-DF2": 0.82, "RPBE": 0.8, "ωB97M-V on a cluster": 1.09}, {"member": "F", "r²SCAN+rVV10": 0.63, "CCSD(T) on a cluster": 0.67, "HSE06-D3(BJ)": 0.61, "rev-vdW-DF2": 0.62, "RPBE": 0.57, "ωB97M-V on a cluster": 0.67}, {"member": "I", "r²SCAN+rVV10": 0.94, "CCSD(T) on a cluster": 1.13, "HSE06-D3(BJ)": 0.98, "rev-vdW-DF2": 0.82, "RPBE": 0.61, "ωB97M-V on a cluster": 1.09}, {"member": "NEtMe", "note": "No path was found."}, {"member": "OEt", "r²SCAN+rVV10": 0.28, "CCSD(T) on a cluster": 0.44, "HSE06-D3(BJ)": 0.41, "rev-vdW-DF2": 0.31, "RPBE": 0.51, "ωB97M-V on a cluster": 0.45}, {"member": "OMe", "r²SCAN+rVV10": 0.32, "CCSD(T) on a cluster": 0.46, "HSE06-D3(BJ)": 0.36, "rev-vdW-DF2": 0.31, "RPBE": 0.27, "ωB97M-V on a cluster": 0.47}, {"member": "OtBu", "note": "Its own record lists a doubt.", "r²SCAN+rVV10": 0.51, "HSE06-D3(BJ)": 0.71, "rev-vdW-DF2": 0.59, "RPBE": 0.97, "ωB97M-V on a cluster": 0.72}], "agreement": {"margin": 0.03, "all methods but CCSD(T) on a cluster and RPBE and ωB97M-V on a cluster": {"on_each_member's_sign": {"agree": 6, "disagree": 0}, "on_each_pair's_order": {"agree": 12, "disagree": 2, "too_close_to_tell": 1}}, "all methods": {"on_each_member's_sign": {"agree": 6, "disagree": 0}, "on_each_pair's_order": {"agree": 10, "disagree": 4, "too_close_to_tell": 1}}, "HSE06-D3(BJ) against r²SCAN+rVV10": {"on_each_member's_sign": {"agree": 6, "disagree": 0}, "on_each_pair's_order": {"agree": 12, "disagree": 2, "too_close_to_tell": 1}, "mean_difference": 0.0717, "mean_absolute_difference_as_percent_of_the_mean_size": 13.1, "mean_absolute_difference_in_changes_between_members_as_percent_of_their_mean_size": 26.4}, "rev-vdW-DF2 against r²SCAN+rVV10": {"on_each_member's_sign": {"agree": 6, "disagree": 0}, "on_each_pair's_order": {"agree": 12, "disagree": 0, "too_close_to_tell": 3}, "mean_difference": -0.02, "mean_absolute_difference_as_percent_of_the_mean_size": 9.5, "mean_absolute_difference_in_changes_between_members_as_percent_of_their_mean_size": 26.2}, "RPBE against r²SCAN+rVV10": {"on_each_member's_sign": {"agree": 6, "disagree": 0}, "on_each_pair's_order": {"agree": 10, "disagree": 4, "too_close_to_tell": 1}, "mean_difference": 0.0233, "mean_absolute_difference_as_percent_of_the_mean_size": 34.5, "mean_absolute_difference_in_changes_between_members_as_percent_of_their_mean_size": 96.0}, "ωB97M-V on a cluster against r²SCAN+rVV10": {"on_each_member's_sign": {"agree": 6, "disagree": 0}, "on_each_pair's_order": {"agree": 12, "disagree": 1, "too_close_to_tell": 2}, "mean_difference": 0.15, "mean_absolute_difference_as_percent_of_the_mean_size": 25.1, "mean_absolute_difference_in_changes_between_members_as_percent_of_their_mean_size": 18.5}, "CCSD(T) on a cluster against r²SCAN+rVV10": {"on_each_member's_sign": {"agree": 5, "disagree": 0}, "on_each_pair's_order": {"agree": 8, "disagree": 0, "too_close_to_tell": 2}, "mean_difference": 0.152, "mean_absolute_difference_as_percent_of_the_mean_size": 24.7, "mean_absolute_difference_in_changes_between_members_as_percent_of_their_mean_size": 22.5}}}, {"quantity": "the largest rise on the whole way from the reactants to the products, any desorption included, in eV", "methods_and_checks": [{"for": ["Br", "F", "I", "OEt", "OMe", "OtBu"], "about": "Plane-wave PAW DFT on slabs in VASP 6.6.1, with no zero-point terms. A learned potential proposed the structures, r²SCAN+rVV10 converged them, and any other method is a single point on those. This sort of step missed our check against measurements. Against 4 measured apparent activation energies, of silanes with silica's OH and of water with Al–CH₃, with zero-point terms added, r²SCAN+rVV10 was off by 0.27 eV on average (31% of their mean size), and too low in 2. On the same structures the error was 0.26 eV (30%) in HSE06-D3(BJ), 0.28 eV (33%) in rev-vdW-DF2, 0.48 eV (56%) in RPBE. Of 5 differences over 0.3 eV between those cases, r²SCAN+rVV10 had the right sign in 3, and was off by 0.45 eV (55%) on average. One reference was measured in supercritical CO₂, and one is our slope through two measured rates. No barrier of a metal precursor, or on a nitride, was checked. As a rough test of energies, one molecule's ligand exchanges in r²SCAN+rVV10 released this share of a whole cycle's measured heat, which includes the film's condensation: 72% for Al₂O₃. These checks, and any counts of repeated searches, are from calculations in our DFT code, another code. On our DFT code's structures for 81 cases, VASP's barriers and energies differed from that code's by a mean 0.016 eV in r²SCAN+rVV10 (1.4% of their mean size), by 0.009 eV or less in HSE06-D3(BJ) and RPBE (under 1%), and by 0.031 eV in rev-vdW-DF2 (3%). In the 38 quickest of 64 cases that were repeated whole, r²SCAN+rVV10's values differed by a median 0.013 eV (1%). But three of those searches ended with another path or site, and had values up to fourfold, or 1.5 eV, apart. RPBE has no dispersion term, so can put a state that dispersion binds, as it does a large adsorbed molecule, far too high. The methods' agreement is therefore also counted without it. A value “on a cluster” is a hybrid's on the slab, corrected to the named method on a cluster that is cut from it, and so isn't independent of that hybrid's."}, {"for": ["NEtMe"], "about": "Plane-wave PAW DFT on slabs in VASP 6.6.1, with no zero-point terms. A learned potential proposed the structures, r²SCAN+rVV10 converged them, and any other method is a single point on those. This sort of step missed our check against measurements. Against 4 measured apparent activation energies, of silanes with silica's OH and of water with Al–CH₃, with zero-point terms added, r²SCAN+rVV10 was off by 0.27 eV on average (31% of their mean size), and too low in 2. On the same structures the error was 0.26 eV (30%) in HSE06-D3(BJ), 0.28 eV (33%) in rev-vdW-DF2, 0.48 eV (56%) in RPBE. Of 5 differences over 0.3 eV between those cases, r²SCAN+rVV10 had the right sign in 3, and was off by 0.45 eV (55%) on average. One reference was measured in supercritical CO₂, and one is our slope through two measured rates. No barrier of a metal precursor, or on a nitride, was checked. As a rough test of energies, one molecule's ligand exchanges in r²SCAN+rVV10 released this share of a whole cycle's measured heat, which includes the film's condensation: 72% for Al₂O₃. These checks, and any counts of repeated searches, are from calculations in our DFT code, another code. On our DFT code's structures for 81 cases, VASP's barriers and energies differed from that code's by a mean 0.016 eV in r²SCAN+rVV10 (1.4% of their mean size), by 0.009 eV or less in HSE06-D3(BJ) and RPBE (under 1%), and by 0.031 eV in rev-vdW-DF2 (3%). In the 38 quickest of 64 cases that were repeated whole, r²SCAN+rVV10's values differed by a median 0.013 eV (1%). But three of those searches ended with another path or site, and had values up to fourfold, or 1.5 eV, apart. RPBE has no dispersion term, so can put a state that dispersion binds, as it does a large adsorbed molecule, far too high. The methods' agreement is therefore also counted without it."}], "members": [{"member": "Br", "r²SCAN+rVV10": 1.09, "CCSD(T) on a cluster": 1.14, "HSE06-D3(BJ)": 1.1, "rev-vdW-DF2": 0.95, "RPBE": 0.8, "ωB97M-V on a cluster": 1.09}, {"member": "F", "r²SCAN+rVV10": 1.33, "CCSD(T) on a cluster": 1.17, "HSE06-D3(BJ)": 1.21, "rev-vdW-DF2": 1.2, "RPBE": 0.82, "ωB97M-V on a cluster": 1.21}, {"member": "I", "r²SCAN+rVV10": 0.96, "CCSD(T) on a cluster": 1.13, "HSE06-D3(BJ)": 1.05, "rev-vdW-DF2": 0.85, "RPBE": 0.61, "ωB97M-V on a cluster": 1.09}, {"member": "NEtMe", "note": "No path was found."}, {"member": "OEt", "r²SCAN+rVV10": 1.05, "CCSD(T) on a cluster": 1.06, "HSE06-D3(BJ)": 0.99, "rev-vdW-DF2": 0.98, "RPBE": 0.51, "ωB97M-V on a cluster": 1.0}, {"member": "OMe", "r²SCAN+rVV10": 0.97, "CCSD(T) on a cluster": 0.92, "HSE06-D3(BJ)": 0.8, "rev-vdW-DF2": 0.85, "RPBE": 0.27, "ωB97M-V on a cluster": 0.86}, {"member": "OtBu", "note": "Its own record lists a doubt.", "r²SCAN+rVV10": 1.02, "HSE06-D3(BJ)": 1.02, "rev-vdW-DF2": 0.97, "RPBE": 0.97, "ωB97M-V on a cluster": 1.03}], "agreement": {"margin": 0.03, "all methods but CCSD(T) on a cluster and RPBE and ωB97M-V on a cluster": {"on_each_member's_sign": {"agree": 6, "disagree": 0}, "on_each_pair's_order": {"agree": 9, "disagree": 1, "too_close_to_tell": 5}}, "all methods": {"on_each_member's_sign": {"agree": 6, "disagree": 0}, "on_each_pair's_order": {"agree": 6, "disagree": 4, "too_close_to_tell": 5}}, "HSE06-D3(BJ) against r²SCAN+rVV10": {"on_each_member's_sign": {"agree": 6, "disagree": 0}, "on_each_pair's_order": {"agree": 11, "disagree": 1, "too_close_to_tell": 3}, "mean_difference": -0.0417, "mean_absolute_difference_as_percent_of_the_mean_size": 7.0, "mean_absolute_difference_in_changes_between_members_as_percent_of_their_mean_size": 78.1}, "rev-vdW-DF2 against r²SCAN+rVV10": {"on_each_member's_sign": {"agree": 6, "disagree": 0}, "on_each_pair's_order": {"agree": 11, "disagree": 0, "too_close_to_tell": 4}, "mean_difference": -0.103, "mean_absolute_difference_as_percent_of_the_mean_size": 9.7, "mean_absolute_difference_in_changes_between_members_as_percent_of_their_mean_size": 28.6}, "RPBE against r²SCAN+rVV10": {"on_each_member's_sign": {"agree": 6, "disagree": 0}, "on_each_pair's_order": {"agree": 9, "disagree": 3, "too_close_to_tell": 3}, "mean_difference": -0.407, "mean_absolute_difference_as_percent_of_the_mean_size": 38.0, "mean_absolute_difference_in_changes_between_members_as_percent_of_their_mean_size": 185.7}, "ωB97M-V on a cluster against r²SCAN+rVV10": {"on_each_member's_sign": {"agree": 6, "disagree": 0}, "on_each_pair's_order": {"agree": 10, "disagree": 2, "too_close_to_tell": 3}, "mean_difference": -0.0233, "mean_absolute_difference_as_percent_of_the_mean_size": 6.5, "mean_absolute_difference_in_changes_between_members_as_percent_of_their_mean_size": 74.1}, "CCSD(T) on a cluster against r²SCAN+rVV10": {"on_each_member's_sign": {"agree": 5, "disagree": 0}, "on_each_pair's_order": {"agree": 6, "disagree": 1, "too_close_to_tell": 3}, "mean_difference": 0.004, "mean_absolute_difference_as_percent_of_the_mean_size": 8.1, "mean_absolute_difference_in_changes_between_members_as_percent_of_their_mean_size": 88.4}}}, {"quantity": "the saddle's energy from the gas, in eV", "methods_and_checks": [{"for": ["Br", "F", "I", "OEt", "OMe", "OtBu"], "about": "Plane-wave PAW DFT on slabs in VASP 6.6.1, with no zero-point terms. A learned potential proposed the structures, r²SCAN+rVV10 converged them, and any other method is a single point on those. This sort of step missed our check against measurements. Against 4 measured apparent activation energies, of silanes with silica's OH and of water with Al–CH₃, with zero-point terms added, r²SCAN+rVV10 was off by 0.27 eV on average (31% of their mean size), and too low in 2. On the same structures the error was 0.26 eV (30%) in HSE06-D3(BJ), 0.28 eV (33%) in rev-vdW-DF2, 0.48 eV (56%) in RPBE. Of 5 differences over 0.3 eV between those cases, r²SCAN+rVV10 had the right sign in 3, and was off by 0.45 eV (55%) on average. One reference was measured in supercritical CO₂, and one is our slope through two measured rates. No barrier of a metal precursor, or on a nitride, was checked. As a rough test of energies, one molecule's ligand exchanges in r²SCAN+rVV10 released this share of a whole cycle's measured heat, which includes the film's condensation: 72% for Al₂O₃. These checks, and any counts of repeated searches, are from calculations in our DFT code, another code. On our DFT code's structures for 81 cases, VASP's barriers and energies differed from that code's by a mean 0.016 eV in r²SCAN+rVV10 (1.4% of their mean size), by 0.009 eV or less in HSE06-D3(BJ) and RPBE (under 1%), and by 0.031 eV in rev-vdW-DF2 (3%). In the 38 quickest of 64 cases that were repeated whole, r²SCAN+rVV10's values differed by a median 0.013 eV (1%). But three of those searches ended with another path or site, and had values up to fourfold, or 1.5 eV, apart. RPBE has no dispersion term, so can put a state that dispersion binds, as it does a large adsorbed molecule, far too high. The methods' agreement is therefore also counted without it. A value “on a cluster” is a hybrid's on the slab, corrected to the named method on a cluster that is cut from it, and so isn't independent of that hybrid's."}, {"for": ["NEtMe"], "about": "Plane-wave PAW DFT on slabs in VASP 6.6.1, with no zero-point terms. A learned potential proposed the structures, r²SCAN+rVV10 converged them, and any other method is a single point on those. This sort of step missed our check against measurements. Against 4 measured apparent activation energies, of silanes with silica's OH and of water with Al–CH₃, with zero-point terms added, r²SCAN+rVV10 was off by 0.27 eV on average (31% of their mean size), and too low in 2. On the same structures the error was 0.26 eV (30%) in HSE06-D3(BJ), 0.28 eV (33%) in rev-vdW-DF2, 0.48 eV (56%) in RPBE. Of 5 differences over 0.3 eV between those cases, r²SCAN+rVV10 had the right sign in 3, and was off by 0.45 eV (55%) on average. One reference was measured in supercritical CO₂, and one is our slope through two measured rates. No barrier of a metal precursor, or on a nitride, was checked. As a rough test of energies, one molecule's ligand exchanges in r²SCAN+rVV10 released this share of a whole cycle's measured heat, which includes the film's condensation: 72% for Al₂O₃. These checks, and any counts of repeated searches, are from calculations in our DFT code, another code. On our DFT code's structures for 81 cases, VASP's barriers and energies differed from that code's by a mean 0.016 eV in r²SCAN+rVV10 (1.4% of their mean size), by 0.009 eV or less in HSE06-D3(BJ) and RPBE (under 1%), and by 0.031 eV in rev-vdW-DF2 (3%). In the 38 quickest of 64 cases that were repeated whole, r²SCAN+rVV10's values differed by a median 0.013 eV (1%). But three of those searches ended with another path or site, and had values up to fourfold, or 1.5 eV, apart. RPBE has no dispersion term, so can put a state that dispersion binds, as it does a large adsorbed molecule, far too high. The methods' agreement is therefore also counted without it."}], "members": [{"member": "Br", "r²SCAN+rVV10": -0.16, "CCSD(T) on a cluster": 0.15, "HSE06-D3(BJ)": -0.04, "rev-vdW-DF2": -0.08, "RPBE": 0.5, "ωB97M-V on a cluster": 0.05}, {"member": "F", "r²SCAN+rVV10": -0.22, "CCSD(T) on a cluster": -0.09, "HSE06-D3(BJ)": -0.18, "rev-vdW-DF2": -0.15, "RPBE": 0.23, "ωB97M-V on a cluster": -0.09}, {"member": "I", "r²SCAN+rVV10": -0.11, "CCSD(T) on a cluster": 0.16, "HSE06-D3(BJ)": -0.01, "rev-vdW-DF2": -0.06, "RPBE": 0.3, "ωB97M-V on a cluster": 0.05}, {"member": "NEtMe", "note": "No path was found."}, {"member": "OEt", "r²SCAN+rVV10": -0.46, "CCSD(T) on a cluster": -0.24, "HSE06-D3(BJ)": -0.27, "rev-vdW-DF2": -0.36, "RPBE": 0.22, "ωB97M-V on a cluster": -0.22}, {"member": "OMe", "r²SCAN+rVV10": -0.48, "CCSD(T) on a cluster": -0.28, "HSE06-D3(BJ)": -0.38, "rev-vdW-DF2": -0.41, "RPBE": -0.02, "ωB97M-V on a cluster": -0.27}, {"member": "OtBu", "note": "Its own record lists a doubt.", "r²SCAN+rVV10": -0.26, "HSE06-D3(BJ)": -0.05, "rev-vdW-DF2": -0.12, "RPBE": 0.64, "ωB97M-V on a cluster": -0.03}], "agreement": {"margin": 0.03, "all methods but CCSD(T) on a cluster and RPBE and ωB97M-V on a cluster": {"on_each_member's_sign": {"agree": 5, "disagree": 0, "too_close_to_tell": 1}, "on_each_pair's_order": {"agree": 11, "disagree": 1, "too_close_to_tell": 3}}, "all methods": {"on_each_member's_sign": {"agree": 0, "disagree": 5, "too_close_to_tell": 1}, "on_each_pair's_order": {"agree": 9, "disagree": 4, "too_close_to_tell": 2}}, "HSE06-D3(BJ) against r²SCAN+rVV10": {"on_each_member's_sign": {"agree": 5, "disagree": 0, "too_close_to_tell": 1}, "on_each_pair's_order": {"agree": 11, "disagree": 1, "too_close_to_tell": 3}, "mean_difference": 0.127, "mean_absolute_difference_as_percent_of_the_mean_size": 45.0, "mean_absolute_difference_in_changes_between_members_as_percent_of_their_mean_size": 40.9}, "rev-vdW-DF2 against r²SCAN+rVV10": {"on_each_member's_sign": {"agree": 6, "disagree": 0}, "on_each_pair's_order": {"agree": 12, "disagree": 0, "too_close_to_tell": 3}, "mean_difference": 0.085, "mean_absolute_difference_as_percent_of_the_mean_size": 30.2, "mean_absolute_difference_in_changes_between_members_as_percent_of_their_mean_size": 19.7}, "RPBE against r²SCAN+rVV10": {"on_each_member's_sign": {"agree": 0, "disagree": 5, "too_close_to_tell": 1}, "on_each_pair's_order": {"agree": 9, "disagree": 4, "too_close_to_tell": 2}, "mean_difference": 0.593, "mean_absolute_difference_as_percent_of_the_mean_size": 210.7, "mean_absolute_difference_in_changes_between_members_as_percent_of_their_mean_size": 119.7}, "ωB97M-V on a cluster against r²SCAN+rVV10": {"on_each_member's_sign": {"agree": 3, "disagree": 2, "too_close_to_tell": 1}, "on_each_pair's_order": {"agree": 12, "disagree": 1, "too_close_to_tell": 2}, "mean_difference": 0.197, "mean_absolute_difference_as_percent_of_the_mean_size": 69.8, "mean_absolute_difference_in_changes_between_members_as_percent_of_their_mean_size": 27.2}, "CCSD(T) on a cluster against r²SCAN+rVV10": {"on_each_member's_sign": {"agree": 3, "disagree": 2}, "on_each_pair's_order": {"agree": 8, "disagree": 0, "too_close_to_tell": 2}, "mean_difference": 0.226, "mean_absolute_difference_as_percent_of_the_mean_size": 79.0, "mean_absolute_difference_in_changes_between_members_as_percent_of_their_mean_size": 41.3}}}, {"quantity": "the adsorption energy, in eV", "methods_and_checks": [{"for": ["Br", "F", "I", "OEt", "OMe", "OtBu"], "about": "Plane-wave PAW DFT on slabs in VASP 6.6.1, with no zero-point terms. A learned potential proposed the structures, r²SCAN+rVV10 converged them, and any other method is a single point on those. This sort of step missed our check against measurements. Against 4 measured apparent activation energies, of silanes with silica's OH and of water with Al–CH₃, with zero-point terms added, r²SCAN+rVV10 was off by 0.27 eV on average (31% of their mean size), and too low in 2. On the same structures the error was 0.26 eV (30%) in HSE06-D3(BJ), 0.28 eV (33%) in rev-vdW-DF2, 0.48 eV (56%) in RPBE. Of 5 differences over 0.3 eV between those cases, r²SCAN+rVV10 had the right sign in 3, and was off by 0.45 eV (55%) on average. One reference was measured in supercritical CO₂, and one is our slope through two measured rates. No barrier of a metal precursor, or on a nitride, was checked. As a rough test of energies, one molecule's ligand exchanges in r²SCAN+rVV10 released this share of a whole cycle's measured heat, which includes the film's condensation: 72% for Al₂O₃. These checks, and any counts of repeated searches, are from calculations in our DFT code, another code. On our DFT code's structures for 81 cases, VASP's barriers and energies differed from that code's by a mean 0.016 eV in r²SCAN+rVV10 (1.4% of their mean size), by 0.009 eV or less in HSE06-D3(BJ) and RPBE (under 1%), and by 0.031 eV in rev-vdW-DF2 (3%). In the 38 quickest of 64 cases that were repeated whole, r²SCAN+rVV10's values differed by a median 0.013 eV (1%). But three of those searches ended with another path or site, and had values up to fourfold, or 1.5 eV, apart. RPBE has no dispersion term, so can put a state that dispersion binds, as it does a large adsorbed molecule, far too high. The methods' agreement is therefore also counted without it. A value “on a cluster” is a hybrid's on the slab, corrected to the named method on a cluster that is cut from it, and so isn't independent of that hybrid's."}, {"for": ["NEtMe"], "about": "Plane-wave PAW DFT on slabs in VASP 6.6.1, with no zero-point terms. A learned potential proposed the structures, r²SCAN+rVV10 converged them, and any other method is a single point on those. This sort of step missed our check against measurements. Against 4 measured apparent activation energies, of silanes with silica's OH and of water with Al–CH₃, with zero-point terms added, r²SCAN+rVV10 was off by 0.27 eV on average (31% of their mean size), and too low in 2. On the same structures the error was 0.26 eV (30%) in HSE06-D3(BJ), 0.28 eV (33%) in rev-vdW-DF2, 0.48 eV (56%) in RPBE. Of 5 differences over 0.3 eV between those cases, r²SCAN+rVV10 had the right sign in 3, and was off by 0.45 eV (55%) on average. One reference was measured in supercritical CO₂, and one is our slope through two measured rates. No barrier of a metal precursor, or on a nitride, was checked. As a rough test of energies, one molecule's ligand exchanges in r²SCAN+rVV10 released this share of a whole cycle's measured heat, which includes the film's condensation: 72% for Al₂O₃. These checks, and any counts of repeated searches, are from calculations in our DFT code, another code. On our DFT code's structures for 81 cases, VASP's barriers and energies differed from that code's by a mean 0.016 eV in r²SCAN+rVV10 (1.4% of their mean size), by 0.009 eV or less in HSE06-D3(BJ) and RPBE (under 1%), and by 0.031 eV in rev-vdW-DF2 (3%). In the 38 quickest of 64 cases that were repeated whole, r²SCAN+rVV10's values differed by a median 0.013 eV (1%). But three of those searches ended with another path or site, and had values up to fourfold, or 1.5 eV, apart. RPBE has no dispersion term, so can put a state that dispersion binds, as it does a large adsorbed molecule, far too high. The methods' agreement is therefore also counted without it."}], "members": [{"member": "Br", "r²SCAN+rVV10": -1.07, "CCSD(T) on a cluster": -0.99, "HSE06-D3(BJ)": -0.99, "rev-vdW-DF2": -0.9, "RPBE": -0.31, "ωB97M-V on a cluster": -1.04}, {"member": "F", "r²SCAN+rVV10": -0.86, "CCSD(T) on a cluster": -0.75, "HSE06-D3(BJ)": -0.8, "rev-vdW-DF2": -0.77, "RPBE": -0.34, "ωB97M-V on a cluster": -0.76}, {"member": "I", "r²SCAN+rVV10": -1.04, "CCSD(T) on a cluster": -0.96, "HSE06-D3(BJ)": -0.99, "rev-vdW-DF2": -0.88, "RPBE": -0.31, "ωB97M-V on a cluster": -1.04}, {"member": "NEtMe", "note": "Its own record lists a doubt.", "r²SCAN+rVV10": -0.8, "HSE06-D3(BJ)": -0.77, "rev-vdW-DF2": -0.74, "RPBE": -0.38}, {"member": "OEt", "r²SCAN+rVV10": -0.73, "CCSD(T) on a cluster": -0.67, "HSE06-D3(BJ)": -0.68, "rev-vdW-DF2": -0.67, "RPBE": -0.28, "ωB97M-V on a cluster": -0.68}, {"member": "OMe", "r²SCAN+rVV10": -0.8, "CCSD(T) on a cluster": -0.74, "HSE06-D3(BJ)": -0.74, "rev-vdW-DF2": -0.72, "RPBE": -0.29, "ωB97M-V on a cluster": -0.74}, {"member": "OtBu", "note": "Its own record lists a doubt.", "r²SCAN+rVV10": -0.77, "HSE06-D3(BJ)": -0.75, "rev-vdW-DF2": -0.71, "RPBE": -0.33, "ωB97M-V on a cluster": -0.75}], "agreement": {"margin": 0.03, "all methods but CCSD(T) on a cluster and RPBE and ωB97M-V on a cluster": {"on_each_member's_sign": {"agree": 7, "disagree": 0}, "on_each_pair's_order": {"agree": 16, "disagree": 0, "too_close_to_tell": 5}}, "all methods": {"on_each_member's_sign": {"agree": 7, "disagree": 0}, "on_each_pair's_order": {"agree": 3, "disagree": 3, "too_close_to_tell": 15}}, "HSE06-D3(BJ) against r²SCAN+rVV10": {"on_each_member's_sign": {"agree": 7, "disagree": 0}, "on_each_pair's_order": {"agree": 16, "disagree": 0, "too_close_to_tell": 5}, "mean_difference": 0.05, "mean_absolute_difference_as_percent_of_the_mean_size": 5.8, "mean_absolute_difference_in_changes_between_members_as_percent_of_their_mean_size": 15.4}, "rev-vdW-DF2 against r²SCAN+rVV10": {"on_each_member's_sign": {"agree": 7, "disagree": 0}, "on_each_pair's_order": {"agree": 16, "disagree": 0, "too_close_to_tell": 5}, "mean_difference": 0.0971, "mean_absolute_difference_as_percent_of_the_mean_size": 11.2, "mean_absolute_difference_in_changes_between_members_as_percent_of_their_mean_size": 34.6}, "RPBE against r²SCAN+rVV10": {"on_each_member's_sign": {"agree": 7, "disagree": 0}, "on_each_pair's_order": {"agree": 4, "disagree": 3, "too_close_to_tell": 14}, "mean_difference": 0.547, "mean_absolute_difference_as_percent_of_the_mean_size": 63.1, "mean_absolute_difference_in_changes_between_members_as_percent_of_their_mean_size": 103.1}, "ωB97M-V on a cluster against r²SCAN+rVV10": {"on_each_member's_sign": {"agree": 6, "disagree": 0}, "on_each_pair's_order": {"agree": 11, "disagree": 0, "too_close_to_tell": 4}, "mean_difference": 0.0433, "mean_absolute_difference_as_percent_of_the_mean_size": 4.9, "mean_absolute_difference_in_changes_between_members_as_percent_of_their_mean_size": 24.9}, "CCSD(T) on a cluster against r²SCAN+rVV10": {"on_each_member's_sign": {"agree": 5, "disagree": 0}, "on_each_pair's_order": {"agree": 8, "disagree": 0, "too_close_to_tell": 2}, "mean_difference": 0.078, "mean_absolute_difference_as_percent_of_the_mean_size": 8.7, "mean_absolute_difference_in_changes_between_members_as_percent_of_their_mean_size": 13.0}}}, {"quantity": "the reaction energy, in eV", "methods_and_checks": [{"for": ["Br", "F", "I", "OEt", "OMe", "OtBu"], "about": "Plane-wave PAW DFT on slabs in VASP 6.6.1, with no zero-point terms. A learned potential proposed the structures, r²SCAN+rVV10 converged them, and any other method is a single point on those. This sort of step missed our check against measurements. Against 4 measured apparent activation energies, of silanes with silica's OH and of water with Al–CH₃, with zero-point terms added, r²SCAN+rVV10 was off by 0.27 eV on average (31% of their mean size), and too low in 2. On the same structures the error was 0.26 eV (30%) in HSE06-D3(BJ), 0.28 eV (33%) in rev-vdW-DF2, 0.48 eV (56%) in RPBE. Of 5 differences over 0.3 eV between those cases, r²SCAN+rVV10 had the right sign in 3, and was off by 0.45 eV (55%) on average. One reference was measured in supercritical CO₂, and one is our slope through two measured rates. No barrier of a metal precursor, or on a nitride, was checked. As a rough test of energies, one molecule's ligand exchanges in r²SCAN+rVV10 released this share of a whole cycle's measured heat, which includes the film's condensation: 72% for Al₂O₃. These checks, and any counts of repeated searches, are from calculations in our DFT code, another code. On our DFT code's structures for 81 cases, VASP's barriers and energies differed from that code's by a mean 0.016 eV in r²SCAN+rVV10 (1.4% of their mean size), by 0.009 eV or less in HSE06-D3(BJ) and RPBE (under 1%), and by 0.031 eV in rev-vdW-DF2 (3%). In the 38 quickest of 64 cases that were repeated whole, r²SCAN+rVV10's values differed by a median 0.013 eV (1%). But three of those searches ended with another path or site, and had values up to fourfold, or 1.5 eV, apart. RPBE has no dispersion term, so can put a state that dispersion binds, as it does a large adsorbed molecule, far too high. The methods' agreement is therefore also counted without it. A value “on a cluster” is a hybrid's on the slab, corrected to the named method on a cluster that is cut from it, and so isn't independent of that hybrid's."}, {"for": ["NEtMe"], "about": "Plane-wave PAW DFT on slabs in VASP 6.6.1, with no zero-point terms. A learned potential proposed the structures, r²SCAN+rVV10 converged them, and any other method is a single point on those. This sort of step missed our check against measurements. Against 4 measured apparent activation energies, of silanes with silica's OH and of water with Al–CH₃, with zero-point terms added, r²SCAN+rVV10 was off by 0.27 eV on average (31% of their mean size), and too low in 2. On the same structures the error was 0.26 eV (30%) in HSE06-D3(BJ), 0.28 eV (33%) in rev-vdW-DF2, 0.48 eV (56%) in RPBE. Of 5 differences over 0.3 eV between those cases, r²SCAN+rVV10 had the right sign in 3, and was off by 0.45 eV (55%) on average. One reference was measured in supercritical CO₂, and one is our slope through two measured rates. No barrier of a metal precursor, or on a nitride, was checked. As a rough test of energies, one molecule's ligand exchanges in r²SCAN+rVV10 released this share of a whole cycle's measured heat, which includes the film's condensation: 72% for Al₂O₃. These checks, and any counts of repeated searches, are from calculations in our DFT code, another code. On our DFT code's structures for 81 cases, VASP's barriers and energies differed from that code's by a mean 0.016 eV in r²SCAN+rVV10 (1.4% of their mean size), by 0.009 eV or less in HSE06-D3(BJ) and RPBE (under 1%), and by 0.031 eV in rev-vdW-DF2 (3%). In the 38 quickest of 64 cases that were repeated whole, r²SCAN+rVV10's values differed by a median 0.013 eV (1%). But three of those searches ended with another path or site, and had values up to fourfold, or 1.5 eV, apart. RPBE has no dispersion term, so can put a state that dispersion binds, as it does a large adsorbed molecule, far too high. The methods' agreement is therefore also counted without it."}], "members": [{"member": "Br", "r²SCAN+rVV10": 0.02, "CCSD(T) on a cluster": 0.08, "HSE06-D3(BJ)": 0.11, "rev-vdW-DF2": 0.05, "RPBE": 0.11, "ωB97M-V on a cluster": 0.01}, {"member": "F", "r²SCAN+rVV10": 0.47, "CCSD(T) on a cluster": 0.41, "HSE06-D3(BJ)": 0.42, "rev-vdW-DF2": 0.44, "RPBE": 0.48, "ωB97M-V on a cluster": 0.45}, {"member": "I", "r²SCAN+rVV10": -0.09, "CCSD(T) on a cluster": 0.02, "HSE06-D3(BJ)": 0.06, "rev-vdW-DF2": -0.03, "RPBE": -0.1, "ωB97M-V on a cluster": -0.12}, {"member": "NEtMe", "note": "Its own record lists a doubt.", "r²SCAN+rVV10": -0.44, "HSE06-D3(BJ)": -0.41, "rev-vdW-DF2": -0.4, "RPBE": -1.01}, {"member": "OEt", "r²SCAN+rVV10": 0.2, "HSE06-D3(BJ)": 0.21, "rev-vdW-DF2": 0.2, "RPBE": -0.14}, {"member": "OMe", "note": "In HSE06-D3(BJ) and RPBE another of its products lies lower.", "r²SCAN+rVV10": 0.09, "HSE06-D3(BJ)": 0.12, "rev-vdW-DF2": 0.14, "RPBE": 0.07}, {"member": "OtBu", "note": "Its own record lists a doubt.", "r²SCAN+rVV10": 0.19, "HSE06-D3(BJ)": 0.22, "rev-vdW-DF2": 0.21, "RPBE": -0.28}], "agreement": {"margin": 0.03, "all methods but CCSD(T) on a cluster and RPBE and ωB97M-V on a cluster": {"on_each_member's_sign": {"agree": 5, "disagree": 1, "too_close_to_tell": 1}, "on_each_pair's_order": {"agree": 19, "disagree": 0, "too_close_to_tell": 2}}, "all methods": {"on_each_member's_sign": {"agree": 3, "disagree": 3, "too_close_to_tell": 1}, "on_each_pair's_order": {"agree": 13, "disagree": 7, "too_close_to_tell": 1}}, "HSE06-D3(BJ) against r²SCAN+rVV10": {"on_each_member's_sign": {"agree": 5, "disagree": 1, "too_close_to_tell": 1}, "on_each_pair's_order": {"agree": 19, "disagree": 0, "too_close_to_tell": 2}, "mean_difference": 0.0414, "mean_absolute_difference_as_percent_of_the_mean_size": 26.0, "mean_absolute_difference_in_changes_between_members_as_percent_of_their_mean_size": 21.8}, "rev-vdW-DF2 against r²SCAN+rVV10": {"on_each_member's_sign": {"agree": 5, "disagree": 0, "too_close_to_tell": 2}, "on_each_pair's_order": {"agree": 20, "disagree": 0, "too_close_to_tell": 1}, "mean_difference": 0.0243, "mean_absolute_difference_as_percent_of_the_mean_size": 15.3, "mean_absolute_difference_in_changes_between_members_as_percent_of_their_mean_size": 11.2}, "RPBE against r²SCAN+rVV10": {"on_each_member's_sign": {"agree": 4, "disagree": 2, "too_close_to_tell": 1}, "on_each_pair's_order": {"agree": 13, "disagree": 7, "too_close_to_tell": 1}, "mean_difference": -0.187, "mean_absolute_difference_as_percent_of_the_mean_size": 100.7, "mean_absolute_difference_in_changes_between_members_as_percent_of_their_mean_size": 94.0}, "CCSD(T) on a cluster against r²SCAN+rVV10": {"on_each_member's_sign": {"agree": 1, "disagree": 0, "too_close_to_tell": 2}, "on_each_pair's_order": {"agree": 3, "disagree": 0}, "mean_difference": 0.0367, "mean_absolute_difference_as_percent_of_the_mean_size": 39.7, "mean_absolute_difference_in_changes_between_members_as_percent_of_their_mean_size": 30.4}, "ωB97M-V on a cluster against r²SCAN+rVV10": {"on_each_member's_sign": {"agree": 2, "disagree": 0, "too_close_to_tell": 1}, "on_each_pair's_order": {"agree": 3, "disagree": 0}, "mean_difference": -0.02, "mean_absolute_difference_as_percent_of_the_mean_size": 10.3, "mean_absolute_difference_in_changes_between_members_as_percent_of_their_mean_size": 3.6}}}]}